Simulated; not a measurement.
{"formula": "Ag3SeF", "space_group": "R3", "property": "refractive index and optical absorption", "method": {"name": "r²SCAN by independent particles, moved to HSE06's gap, without excitons, local fields, phonons or spin–orbit coupling", "program": "dft", "known_error": "In our tests on 54 crystals with direct gaps over 1.2 eV, it missed the refractive index measured below the gap by 3% on average, while Abbe numbers were about a quarter too high, and absorption near the edge was often only half the measured."}, "notes": ["The onsets share the error of HSE06's gap. In our tests on 80 compounds of Cu or Ag, HSE06 missed the measured gap by 0.35 eV on average, and was usually too narrow.", "The remaining notes are on the crystal's structure and ground state.", "r²SCAN puts Cu's and Ag's filled d levels too high, so such a compound's gap is typically 0.6 to 1.1 eV too narrow, and can close."], "structure": {"cell": {"a": 6.363, "c": 8.648}, "sites": [["Ag", "9b", 0.0249, 0.2753, 0], ["Se", "3a", 0, 0, 0.7688], ["F", "3a", 0, 0, 0.3566]], "relaxed_in": "r²SCAN", "starting_structure": "a calculated one, made by putting other elements into a structure from the Materials Project or the Crystallography Open Database and relaxing it with the learned potential PET-OMat"}, "values": {"refractive_index_at_long_wavelengths": 2.64, "electronic_permittivity": 6.95, "refractive_index_at_589_nm": 2.9, "refractive_index_at_589_nm_by_polarisation": {"across c": 2.87, "along c": 2.99}, "birefringence_at_long_wavelengths": 0.057, "birefringence_at_589_nm": 0.114, "abbe_number": null, "onset_of_direct_absorption_at_1_per_μm_eV": 1.56, "onset_above_band_gap_eV": 0.37, "onset_of_direct_absorption_at_10_per_μm_eV": 1.99, "direct_absorption_at_589_nm_per_μm": 11, "efficiency_of_an_ideal_solar_cell_0.5_μm_thick_by_direct_absorption_percent": 21.8}, "ground_state": {"method": "r²SCAN", "program": "dft", "energy_above_hull_meV_per_atom": 42, "magnetic_order": "none"}, "notes_on_the_results": {"notes": ["Every transition is moved up by 0.62 eV, which makes the least direct gap 1.56 eV, as in HSE06. The band gap in HSE06 is 1.19 eV, and without phonons nothing is absorbed between the two.", "The transition across r²SCAN's least direct gap, at Γ, is allowed: its Kane energy 2|p|²/m is 1.05 eV, as a mean over polarisations (1.6 across c and 0.00 along c). That is summed over the 2 transitions within about 0.03 eV of the lowest.", "The polarisations' onsets lie close together: their spread, from where one reaches 1 per μm to where all do, is 0.06 eV.", "Up to 9 eV, the mean ε₂, smoothed by 0.1 eV, has peaks of 4.7 at 2.9 eV, 6.9 at 4.4 eV, 6.0 at 6.2 eV and 5.4 at 7.1 eV.", "Light of 589 nm lies above the direct gap, so the index there is the real part of a complex one, which we haven't tested and which can change fast with the wavelength. The mean index doesn't rise from 656 nm to 486, where it is 2.98 and 2.88, so it has no Abbe number.", "Sunlight (AM1.5G) offers 40.6 mA/cm² above the band gap of 1.19 eV, of which a film 500 nm thick on a mirror, with no reflection at its front, absorbs 26.9 by direct transitions. With only the radiative loss of a perfect absorber with that gap, a film's efficiency would be 21.8%. With so indirect a gap a real film also absorbs with a phonon's help, as silicon does, and could be far more efficient.", "The remaining notes are on the crystal's structure and ground state.", "The crystal lies 42 meV per atom above another structure of this formula, one from OQMD in space group P2_1/c."]}, "run_times": {"this_property": ["HSE06 single point with band energies (5 atoms, 175 k-points, bands at 2 k-points): 24 s on 16 vCPUs (Intel Xeon).", "r²SCAN single point with independent-particle optics (5 atoms, 400 k-points, 61 bands, k·p interpolation between the k-points): 25 s on 4 vCPUs (AMD EPYC).", "r²SCAN single point with independent-particle optics (5 atoms, 400 k-points, 1 k-point for the optics, 8 empty bands): 12 s on 4 vCPUs (AMD EPYC).", "Together these used 8.9 vCPU-minutes."]}}